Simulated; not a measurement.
{"formula": "Cs3RbNp2Se6", "space_group": "C2/m", "property": "Bader charges", "method": {"name": "r²SCAN+rVV10, with Bader's analysis of the density", "program": "our DFT code", "known_error": "In our tests on over 100 crystals, our DFT code's and VASP's mean charges of an element differed by 0.01 e in the median, and by about 0.3 e at most, in perchlorates, where our DFT code's match a calculation with all the electrons."}, "notes": ["Sites are numbered by element in the order of the structure's list, and are given only where an element's atoms differ by 0.05 e or more.", "A Bader charge is not an oxidation state: in a salt it's usually smaller, and in an alloy it also counts how the atoms share the space.", "Our own script averages the atoms' charges, and gives any maximum of the density on a bond between two like atoms of a non-metal or metalloid to those atoms.", "The values leave out spin–orbit coupling.", "The remaining notes are on the crystal's structure and ground state.", "A partly filled 5f shell has several states in r²SCAN, and a calculation can end in one that is up to 0.1 eV per atom above the lowest, with another gap and another ranking of the magnetic orders.", "The ground state's moments on neptunium are the spins alone, without the orbital moments that spin–orbit coupling brings. The real moments on neptunium, and their order, may be quite different, or they may vanish.", "r²SCAN puts the filled 5f levels of neptunium too high and the empty ones too low, so the real gap may be much wider than r²SCAN's.", "With spin–orbit coupling a gap in r²SCAN+rVV10 is usually too narrow, so it needn't be nearer the real one than the gap without.", "r²SCAN+rVV10 can choose the wrong magnetic order, or give one to a crystal that really has none."], "caution": "The crystal's structure or ground state is in some doubt; see the notes after the results.", "structure": {"cell": {"a": 20.761, "b": 4.354, "c": 9.844, "beta": 107.82}, "sites": [["Cs", "2a", 0, 0, 0], ["Cs", "4i", 0.3491, 0, 0.6683], ["Rb", "2c", 0, 0, 0.5], ["Np", "4i", 0.3279, 0, 0.1638], ["Se", "4i", 0.1761, 0, 0.6478], ["Se", "4i", 0.1819, 0, 0.044], ["Se", "4i", 0.4629, 0, 0.2345]], "relaxed_in": "r²SCAN+rVV10", "starting_structure": "a calculated one from the Alexandria database"}, "values": {"mean_charges_e": {"Cs": 0.78, "Rb": 0.77, "Np": 1.92, "Se": -1.16}, "charges_of_unlike_sites_e": {"Se1": -1.2, "Se2": -1.13, "Se3": -1.14}, "mean_basin_volumes_Å3": {"Cs": 39.6, "Rb": 27.7, "Np": 21.1, "Se": 39.1}}, "ground_state": {"method": "r²SCAN+rVV10", "program": "our DFT code", "energy_above_hull_meV_per_atom": 7, "magnetic_order": "antiferromagnetic"}, "notes_on_the_results": {"notes": ["The remaining notes are on the crystal's structure and ground state.", "The ground state's band edges weren't searched for again with spin–orbit coupling, so its gap with that may be too wide."]}, "run_times": {"this_property": ["Our DFT code, r²SCAN+rVV10 single point with Bader charges (24 atoms, 48 k-points, spin-polarised): 17 min on 16 vCPUs (Intel Xeon)."]}}